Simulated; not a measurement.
{"formula": "YNi2As2", "space_group": "I4/mmm", "property": "plasma frequency and Fermi velocity", "method": {"name": "r²SCAN", "program": "The DFT code and BoltzTraP2 26.3.1", "known_error": "In our tests on 28 metals, its plasma frequencies missed the measured ones by 13% in the median and were mostly too high, most of all in the magnets Fe and FeSn, at 1.7 and 2.6 times the measured."}, "notes": ["BoltzTraP2 interpolated the bands from 556 irreducible k-points. The sums over the Fermi surface are at 300 K, without spin–orbit coupling. The plasma frequency is Drude's, unscreened. All electrons are taken to have one mean free path λ, which isn't calculated. Correlations that make electrons heavier are left out."], "caution": "The crystal's structure or ground state is in some doubt; see the notes after the results.", "values": {"plasma_frequency_eV": 4.25, "rms_fermi_velocity_1e5_m_per_s": 5.7, "resistivity_times_mean_free_path_1e-16_ohm_m2": 15.9, "lowest_plasma_frequency_eV": 4.06, "highest_plasma_frequency_eV": 4.61, "resistivity_times_mean_free_path_along_best_axis_1e-16_ohm_m2": 12.9, "resistivity_times_mean_free_path_along_worst_axis_1e-16_ohm_m2": 17.9}, "structure": {"cell": {"a": 4.013, "c": 9.862}, "sites": [["Y", "2a", 0, 0, 0], ["Ni", "4d", 0, 0.5, 0.25], ["As", "4e", 0, 0, 0.3705]], "relaxed_in": "r²SCAN", "starting_structure": "a calculated one from the Open Quantum Materials Database"}, "ground_state": {"method": "r²SCAN", "program": "dft", "energy_above_hull_meV_per_atom": 69, "magnetic_order": "none"}, "notes_on_the_results": {"notes": ["The plasma frequency is 4.06 eV in the ab plane and 4.61 along c, with a root mean square of 4.25. On their own k-mesh, these sums have 0.34 states per eV and atom at the Fermi level.", "The resistivity times λ is 17.9 × 10⁻¹⁶ Ω m² in the ab plane and 12.9 along c, with a harmonic mean of 15.9.", "The remaining notes are on the crystal's structure and ground state.", "Another structure of this formula, one built by analogy with a form of SmNi₂As₂, in space group P4/nmm, lies 22 meV per atom below the crystal."]}, "run_times": {"this_property": ["r²SCAN single point with band energies, 4 runs (5 atoms, 576 k-points): from 10 s (bands at 89 k-points) to 32 s (bands at 320 k-points) on 4 vCPUs, summing to 76 s.", "r²SCAN single point with band energies (5 atoms, 576 k-points, bands at 556 k-points): 6 s on 16 vCPUs (AMD EPYC).", "BoltzTraP2, band interpolation and Boltzmann transport, 3 runs (5 atoms, 4 bands): from 6 s (89 irreducible k-points) to 10 s (556 irreducible k-points) on 4 vCPUs (Intel Xeon), summing to 22 s.", "Together these used 8.1 vCPU-minutes."]}}